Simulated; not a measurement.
{"formula": "CsTl2In3I6", "space_group": "C2/m", "property": "Bader charges", "method": {"name": "r²SCAN+rVV10, with Bader's analysis of the density", "program": "our DFT code", "known_error": "In our tests on over 100 crystals, our DFT code's and VASP's mean charges of an element differed by 0.01 e in the median, and by about 0.3 e at most, in perchlorates, where our DFT code's match a calculation with all the electrons."}, "notes": ["A Bader charge is not an oxidation state: in a salt it's usually smaller, and in an alloy it also counts how the atoms share the space.", "Our own script averages the atoms' charges, and gives any maximum of the density on a bond between two like atoms of a non-metal or metalloid to those atoms.", "The values leave out spin–orbit coupling.", "The remaining notes are on the crystal's structure and ground state.", "Without spin–orbit coupling, the gap in r²SCAN+rVV10 of a halide of Tl or Pb is typically about 10% too narrow.", "With spin–orbit coupling a gap in r²SCAN+rVV10 is usually too narrow, so it needn't be nearer the real one than the gap without."], "caution": "The crystal's structure or ground state is in some doubt; see the notes after the results.", "values": {"mean_charges_e": {"Cs": 0.8, "Tl": 0.59, "In": 0.61, "I": -0.63}, "mean_basin_volumes_Å3": {"Cs": 37.9, "Tl": 32.6, "In": 31.9, "I": 47.9}}, "structure": {"cell": {"a": 20.528, "b": 5.329, "c": 8.895, "beta": 90.53}, "sites": [["Cs", "2a", 0, 0, 0], ["Tl", "4i", 0.3148, 0, 0.5666], ["In", "2c", 0, 0, 0.5], ["In", "4i", 0.3446, 0, 0.0701], ["I", "4i", 0.1454, 0, 0.6834], ["I", "4i", 0.1973, 0, 0.1702], ["I", "4i", 0.4607, 0, 0.7234]], "relaxed_in": "r²SCAN+rVV10", "starting_structure": "a calculated one from the Alexandria database"}, "ground_state": {"method": "r²SCAN+rVV10", "program": "our DFT code", "energy_above_hull_meV_per_atom": 45, "magnetic_order": "none"}, "notes_on_the_results": {"notes": ["The remaining notes are on the crystal's structure and ground state.", "The crystal's relaxation moved far from the starting structure."]}, "run_times": {"this_property": ["Our DFT code, r²SCAN+rVV10 single point with Bader charges (12 atoms, 120 k-points): 18 s on 16 vCPUs (AMD EPYC)."]}}